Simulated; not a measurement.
{"formula": "Cs2PbICl3", "space_group": "I4mm", "property": "Bader charges", "method": {"name": "r²SCAN+rVV10, with Bader's analysis of the density", "program": "our DFT code", "known_error": "In our tests on over 100 crystals, our DFT code's and VASP's mean charges of an element differed by 0.01 e in the median, and by about 0.3 e at most, in perchlorates, where our DFT code's match a calculation with all the electrons."}, "notes": ["A Bader charge is not an oxidation state: in a salt it's usually smaller, and in an alloy it also counts how the atoms share the space.", "Our own script averages the atoms' charges, and gives any maximum of the density on a bond between two like atoms of a non-metal or metalloid to those atoms.", "The values leave out spin–orbit coupling.", "The remaining notes are on the crystal's structure and ground state.", "Without spin–orbit coupling, the gap in r²SCAN+rVV10 of a halide of Tl or Pb is typically about 10% too narrow.", "With spin–orbit coupling a gap in r²SCAN+rVV10 is usually too narrow, so it needn't be nearer the real one than the gap without."], "structure": {"cell": {"a": 5.624, "c": 18.127}, "sites": [["Cs", "2a", 0, 0, 0], ["Cs", "2a", 0, 0, 0.2689], ["Pb", "2a", 0, 0, 0.6183], ["I", "2a", 0, 0, 0.7977], ["Cl", "2a", 0, 0, 0.464], ["Cl", "4b", 0, 0.5, 0.1254]], "relaxed_in": "r²SCAN+rVV10", "starting_structure": "a calculated one from the Open Quantum Materials Database"}, "values": {"mean_charges_e": {"Cs": 0.87, "Pb": 1.26, "I": -0.73, "Cl": -0.75}, "mean_basin_volumes_Å3": {"Cs": 41.3, "Pb": 23.1, "I": 59.2, "Cl": 36.1}}, "ground_state": {"method": "r²SCAN+rVV10", "program": "our DFT code", "energy_above_hull_meV_per_atom": 22, "magnetic_order": "none"}, "notes_on_the_results": {"notes": ["The basins leave out 5% of the cell, where the density is under 0.001 electrons per bohr³."]}, "run_times": {"this_property": ["Our DFT code, r²SCAN+rVV10 single point with Bader charges (7 atoms, 147 k-points): 30 s on 4 vCPUs (Intel Xeon)."]}}